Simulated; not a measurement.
{"material": "amorphous SiO₂/largely crystalline HfO₂ with an oxide layer of 50% Dy and 50% In, at 3.6×10¹⁴ cations/cm²", "family": "thinner and thicker dipole layers between amorphous silica and largely crystalline hafnia", "design": {"dopant": "Dy", "codopant": "In", "share": 50, "cations": 4}, "added_cations_1e14_per_cm2": {"Dy": 1.81, "In": 1.81}, "method": "Learned potentials made this structure. NEP89 quenched the two films, and PET-MAD relaxed them, and then, with every mass set to 25 u, melted the middle of the stack at 5000 K, held it at 3200 K for 4.5 ps, cooled it to 1400 K in 9 ps and then to 100 K, and relaxed it. r²SCAN in our DFT code at 500 eV (PAW, Γ point, dipole correction) then relaxed it for up to 12 steps, towards 0.12 eV/Å. Atoms tagged 0 stayed where the potentials put them, and those tagged 2 moved as one body. The undoped stacks' and crystalline oxides' values were calculated beforehand in our DFT code, with the same PAW files. A threshold shift is the vacuum step of a blank, which is the same stack with a layer of HfO₂, less this stack's. The learned potential is poor for open 4f shells, so it melted Y in place of Dy, and only the DFT relaxation tells the two apart. There Dy is trivalent, with its 4f electrons held in the core, so their levels are left out of the gap. The blank's layer has as many cations as this one. What HSE06 adds to the blank is taken from a blank with eight. No cell was tested for whether bonds still join the silica to the hafnia.", "check_against_measurements": "At this dose the method failed its check. With La, Al and Y, mean shifts from the blank were 0.165 V off, where predicting no shift gives 0.166, though the three came out in the measured order. From the stack with no layer, which wasn't the check's zero, they were 0.05 V off. The measured values were interpolated or scaled from other doses, and the other elements and quantities are unchecked at this one. Measured with Dy alone, in other stacks: about −0.25 V from a 1 nm cap, of which an unknown share reached the interface (Van Elshocht et al., Journal of Vacuum Science and Technology B 27, 209, 2009). No measured shift was compared for In.", "limits": "There is no silicon channel, gate metal or fixed charge, and the layer was put at the interface by hand. The potentials have no explicit long-range electrostatics. PET-MAD's energies favour large dipoles more than r²SCAN's do, so it probably exaggerates differences between layers. The slab's free faces can set its gap. The melt's height is fixed by an assumed volume for each oxide, which the added thickness mostly repeats.", "note": "This is one small glass. Its step scatters from glass to glass by 0.6 to 1.2 V, depending on the layer, so only the mean of many is a prediction. A state's shares are as our DFT code divides it among the atoms, and another division would give other shares.", "caution": "Some of these results are doubtful; see the notes after them.", "zero_of_the_shifts": "The blank only adds HfO₂ to HfO₂, which should shift nothing, yet its vacuum step lies 0.21 ± 0.05 V from that of the stack with no layer, for an unknown cause. So the zero of these shifts is unsure by about that much, and those from the blank were mostly more negative than the measured ones. This layer's mean shift is negative from the blank and positive from the stack with no layer, so the calculation doesn't show which way it moves a threshold.", "threshold_shift_of_all_cells_V": {"mean": -0.118, "standard_error": 0.064, "cells": 128, "mean_from_the_stack_with_no_layer": 0.095}, "r2SCAN": {"vacuum_step_hafnia_less_silica_eV": -1.893, "slab_gap_eV": 3.785, "highest_filled_state_shares": {"O": 0.95, "Si": 0.02, "Hf": 0.0, "In": 0.02, "Dy": 0.0}, "lowest_empty_state_shares": {"O": 0.52, "Si": 0.04, "Hf": 0.08, "In": 0.33, "Dy": 0.03}, "threshold_shift_V": 0.361, "largest_force_left_eV_per_angstrom": 0.087, "dopants": {"Dy": {"effective_coordination_number": 4.2, "oxygen_bond_angstrom": 2.187, "share_of_its_oxygens_on_Si": 0.5, "share_of_its_oxygens_on_Hf": 0.7}, "In": {"effective_coordination_number": 3.89, "oxygen_bond_angstrom": 2.081, "share_of_its_oxygens_on_Si": 0.62, "share_of_its_oxygens_on_Hf": 0.5}}, "Si_O_Si_bridges": 43, "oxygens_on_one_Si": 10, "O_O_bonds": 0}, "structure_from_the_learned_potentials": {"cell_angstrom": [10.5, 10.5, 28.0], "elements": "O O O O O O Si O Si Si Si O O O O O Si Si Si O O O O O O Si Si Si O O O Si O O O O Si O O O O Si O O O O Si Si O O Si Si O O Si O O O O O Si Si Si Si O O O Si O O O Si O O Hf O O Hf Hf Hf O O O Hf O O O O Hf O O O Hf O O Hf O O O O Hf O Hf O O Hf O O O O O O Hf Hf Hf O Hf Hf O O O Hf Hf O Hf O O O Hf O Hf O O O O O O O O Hf Hf O O Hf O O O In O O In Dy Dy O", "tags": "0100011001001011101011011001110111101000011011110111000011000001101010102222111211211221221221212221112212222111221111111222111212112121212222111111111111", "positions_angstrom": [[2.609, 7.785, 8.409], [5.511, 5.062, 12.842], [5.663, 5.964, 8.626], [4.306, 8.141, 6.461], [8.296, 1.01, 6.298], [5.973, 6.904, 11.122], [9.705, 8.777, 12.167], [8.242, 5.737, 7.621], [5.286, 4.387, 8.56], [8.945, 5.962, 10.758], [10.488, 8.053, 6.575], [6.395, 3.799, 7.551], [3.011, 0.556, 12.189], [2.153, 3.563, 5.841], [5.634, 4.22, 10.21], [1.249, 9.933, 9.496], [2.607, 4.252, 11.523], [8.825, 5.439, 6.135], [1.306, 8.324, 9.19], [3.838, 4.085, 7.898], [4.894, 1.242, 10.402], [3.335, 5.7, 11.183], [0.274, 1.742, 6.131], [7.792, 5.138, 11.594], [4.275, 1.9, 15.571], [6.728, 1.001, 6.628], [0.624, 3.317, 6.375], [5.501, 8.433, 11.407], [8.093, 6.868, 9.717], [9.624, 9.946, 10.933], [6.477, 1.127, 8.256], [5.695, 0.204, 9.458], [1.69, 4.465, 12.818], [6.313, 9.592, 10.543], [5.318, 1.58, 13.074], [6.797, 8.0, 7.645], [0.394, 3.566, 9.57], [1.538, 8.068, 6.057], [9.853, 0.628, 8.325], [2.889, 5.972, 6.386], [6.051, 10.086, 6.204], [2.85, 7.226, 11.408], [0.096, 2.018, 10.169], [4.785, 4.361, 5.481], [5.494, 8.751, 12.978], [1.836, 3.902, 10.161], [4.199, 1.569, 11.867], [10.44, 0.395, 9.815], [9.567, 6.902, 5.837], [9.88, 4.766, 10.104], [5.566, 2.018, 14.617], [5.651, 5.087, 14.454], [9.976, 4.324, 5.805], [4.895, 9.647, 8.526], [7.15, 6.618, 8.438], [6.222, 2.207, 5.644], [2.614, 7.44, 13.02], [1.466, 7.559, 10.61], [7.487, 4.775, 5.372], [0.604, 3.731, 7.929], [3.409, 4.463, 6.364], [5.507, 8.925, 7.207], [6.265, 3.812, 5.93], [6.162, 5.307, 11.379], [3.916, 8.36, 10.953], [0.049, 7.833, 8.227], [6.678, 0.925, 15.19], [2.859, 7.511, 6.826], [9.665, 7.13, 11.675], [9.984, 9.557, 6.226], [5.42, 10.251, 17.07], [9.77, 0.587, 6.718], [8.866, 3.651, 20.614], [1.873, 8.902, 20.621], [7.116, 10.316, 21.099], [3.616, 1.256, 22.628], [0.174, 4.786, 18.855], [3.379, 0.672, 16.875], [1.896, 3.4, 18.386], [5.368, 2.403, 22.202], [4.195, 5.625, 15.062], [5.433, 4.894, 17.167], [3.622, 8.947, 22.579], [0.1, 0.84, 17.457], [5.376, 7.542, 16.779], [1.869, 6.18, 20.811], [7.119, 6.507, 22.624], [7.108, 7.533, 18.7], [7.118, 5.066, 21.098], [1.869, 3.652, 20.617], [1.707, 1.971, 16.875], [5.371, 3.649, 20.615], [3.618, 10.315, 21.103], [7.179, 4.8, 18.994], [8.868, 8.9, 20.618], [7.136, 6.09, 17.272], [0.12, 6.506, 22.626], [5.367, 0.928, 20.814], [7.118, 1.257, 22.624], [1.637, 9.982, 16.999], [0.141, 6.063, 17.143], [8.74, 7.389, 16.697], [8.867, 2.404, 22.199], [3.62, 3.698, 22.573], [0.086, 7.523, 18.569], [1.87, 7.651, 22.203], [1.869, 0.93, 20.813], [0.118, 1.258, 22.626], [3.62, 6.505, 22.624], [8.991, 2.051, 16.955], [7.182, 10.072, 18.921], [3.549, 4.806, 18.924], [0.118, 10.317, 21.102], [3.619, 5.066, 21.098], [8.851, 8.661, 18.471], [3.523, 9.8, 15.142], [5.318, 3.501, 18.582], [3.695, 6.098, 17.229], [8.844, 4.889, 17.055], [3.681, 7.507, 18.71], [0.466, 9.15, 13.084], [5.369, 7.652, 22.2], [1.868, 2.403, 22.201], [0.118, 8.948, 22.577], [5.35, 8.774, 18.497], [1.983, 7.237, 16.822], [3.548, 10.034, 18.836], [8.868, 0.927, 20.811], [1.895, 8.618, 18.451], [5.367, 8.9, 20.615], [7.331, 0.782, 17.131], [8.932, 10.036, 16.968], [5.369, 6.178, 20.809], [6.93, 2.328, 18.35], [7.116, 8.949, 22.574], [0.151, 2.292, 18.859], [7.118, 3.7, 22.576], [1.914, 4.786, 16.833], [0.115, 3.699, 22.573], [0.118, 5.067, 21.099], [8.869, 7.652, 22.202], [8.869, 6.179, 20.812], [0.064, 10.026, 19.016], [8.893, 3.47, 18.473], [6.893, 6.075, 15.015], [6.094, 3.551, 14.806], [3.675, 3.089, 11.791], [8.788, 7.099, 14.501], [3.755, 2.276, 18.325], [8.445, 8.666, 13.256], [2.432, 9.556, 13.385], [5.531, 9.143, 15.006], [2.033, 5.77, 14.365], [10.495, 6.144, 15.062]]}, "structure_after_r2SCAN": {"cell_angstrom": [10.5, 10.5, 28.0], "elements": "O O O O O O Si O Si Si Si O O O O O Si Si Si O O O O O O Si Si Si O O O Si O O O O Si O O O O Si O O O O Si Si O O Si Si O O Si O O O O O Si Si Si Si O O O Si O O O Si O O Hf O O Hf Hf Hf O O O Hf O O O O Hf O O O Hf O O Hf O O O O Hf O Hf O O Hf O O O O O O Hf Hf Hf O Hf Hf O O O Hf Hf O Hf O O O Hf O Hf O O O O O O O O Hf Hf O O Hf O O O In O O In Dy Dy O", "tags": "0100011001001011101011011001110111101000011011110111000011000001101010102222111211211221221221212221112212222111221111111222111212112121212222111111111111", "positions_angstrom": [[2.609, 7.785, 8.409], [5.464, 5.094, 12.725], [5.663, 5.964, 8.626], [4.306, 8.141, 6.461], [8.296, 1.01, 6.298], [5.982, 6.916, 11.016], [9.684, 8.839, 12.143], [8.242, 5.737, 7.621], [5.286, 4.387, 8.56], [8.962, 5.975, 10.746], [10.488, 8.053, 6.575], [6.395, 3.799, 7.551], [2.972, 0.592, 12.114], [2.153, 3.563, 5.841], [5.652, 4.195, 10.182], [1.259, 9.947, 9.48], [2.604, 4.265, 11.432], [8.825, 5.439, 6.135], [1.302, 8.341, 9.17], [3.838, 4.085, 7.898], [4.835, 1.254, 10.311], [3.319, 5.715, 11.09], [0.274, 1.742, 6.131], [7.792, 5.16, 11.565], [4.341, 1.997, 15.408], [6.728, 1.001, 6.628], [0.624, 3.317, 6.375], [5.484, 8.433, 11.294], [8.127, 6.887, 9.698], [9.622, 9.964, 10.897], [6.477, 1.127, 8.256], [5.69, 0.218, 9.429], [1.638, 4.462, 12.686], [6.323, 9.623, 10.511], [5.339, 1.585, 12.916], [6.797, 8.0, 7.645], [0.397, 3.568, 9.556], [1.538, 8.068, 6.057], [9.853, 0.628, 8.325], [2.889, 5.972, 6.386], [6.051, 10.086, 6.204], [2.843, 7.24, 11.324], [0.096, 2.03, 10.164], [4.785, 4.361, 5.481], [5.445, 8.721, 12.859], [1.868, 3.884, 10.071], [4.165, 1.592, 11.77], [10.455, 0.414, 9.801], [9.567, 6.902, 5.837], [9.909, 4.782, 10.117], [5.617, 2.064, 14.431], [5.664, 5.112, 14.319], [9.976, 4.324, 5.805], [4.895, 9.647, 8.526], [7.15, 6.618, 8.438], [6.222, 2.207, 5.644], [2.63, 7.462, 12.935], [1.426, 7.571, 10.589], [7.487, 4.775, 5.372], [0.604, 3.731, 7.929], [3.409, 4.463, 6.364], [5.507, 8.925, 7.207], [6.265, 3.812, 5.93], [6.17, 5.323, 11.302], [3.903, 8.363, 10.838], [0.049, 7.833, 8.227], [6.724, 0.959, 14.973], [2.859, 7.511, 6.826], [9.632, 7.142, 11.723], [9.984, 9.557, 6.226], [5.466, 10.337, 16.876], [9.77, 0.587, 6.718], [8.896, 3.704, 20.345], [1.903, 8.956, 20.352], [7.146, 10.369, 20.83], [3.646, 1.31, 22.359], [0.201, 4.837, 18.603], [3.418, 0.717, 16.644], [1.925, 3.445, 18.127], [5.398, 2.456, 21.933], [4.203, 5.64, 14.903], [5.47, 4.955, 16.93], [3.652, 9.001, 22.31], [0.136, 0.9, 17.179], [5.422, 7.611, 16.543], [1.899, 6.234, 20.542], [7.149, 6.56, 22.354], [7.136, 7.598, 18.478], [7.148, 5.119, 20.829], [1.899, 3.706, 20.348], [1.753, 2.024, 16.624], [5.401, 3.702, 20.346], [3.647, 10.368, 20.834], [7.209, 4.858, 18.74], [8.898, 8.953, 20.348], [7.164, 6.156, 17.051], [0.15, 6.56, 22.357], [5.397, 0.982, 20.545], [7.148, 1.311, 22.355], [1.661, 10.026, 16.72], [0.162, 6.115, 16.915], [8.752, 7.448, 16.463], [8.897, 2.457, 21.93], [3.649, 3.751, 22.304], [0.109, 7.583, 18.32], [1.9, 7.705, 21.934], [1.898, 0.983, 20.544], [0.148, 1.311, 22.357], [3.65, 6.558, 22.355], [9.021, 2.116, 16.706], [7.236, 10.138, 18.67], [3.578, 4.863, 18.665], [0.148, 10.37, 20.833], [3.648, 5.119, 20.829], [8.881, 8.723, 18.206], [3.634, 9.864, 14.975], [5.34, 3.547, 18.321], [3.722, 6.158, 16.998], [8.869, 4.945, 16.811], [3.711, 7.576, 18.461], [0.456, 9.182, 13.054], [5.399, 7.706, 21.93], [1.898, 2.456, 21.932], [0.147, 9.002, 22.308], [5.381, 8.828, 18.249], [2.007, 7.285, 16.577], [3.562, 10.094, 18.577], [8.898, 0.98, 20.542], [1.914, 8.675, 18.183], [5.396, 8.954, 20.346], [7.379, 0.846, 16.903], [8.961, 10.091, 16.7], [5.399, 6.231, 20.54], [6.962, 2.395, 18.102], [7.146, 9.002, 22.305], [0.183, 2.344, 18.591], [7.148, 3.753, 22.307], [1.93, 4.835, 16.583], [0.145, 3.753, 22.304], [0.148, 5.121, 20.83], [8.899, 7.706, 21.934], [8.899, 6.232, 20.543], [0.101, 10.088, 18.742], [8.917, 3.522, 18.21], [6.913, 6.104, 14.821], [6.17, 3.585, 14.623], [3.677, 3.122, 11.739], [8.787, 7.073, 14.26], [3.774, 2.334, 18.106], [8.4, 8.766, 13.192], [2.442, 9.565, 13.296], [5.662, 9.226, 14.824], [2.032, 5.763, 14.216], [10.496, 6.155, 14.857]]}, "notes_on_the_results": {"known_limit": "Where our DFT code holds a lanthanide's 4f shell in the core, it uses pslibrary's PAW files with an added f projector. That projector was set by agreement with VASP, so a repeat in VASP isn't wholly independent. "}, "run_times": ["melt and quench of 2 cells with the learned potential PET-MAD, 64 runs (154 atoms): 1,740 to 5,097 s each on 4 vCPUs (AMD EPYC, Intel Xeon).", "r²SCAN relaxation in our DFT code, 128 runs (154 atoms): 79 to 1,364 s each on 16 vCPUs (AMD EPYC, Intel Xeon).", "HSE06 single point in our DFT code, 4 runs (154 atoms): 399 to 471 s each on 16 vCPUs (AMD EPYC)."]}